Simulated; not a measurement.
{"formula": "MoPd4", "space_group": "I4/m", "property": "optical response and colour of a metal", "method": {"name": "r²SCAN", "program": "dft", "known_error": "In our tests on 21 metals, its reflectance near 633 nm missed the measured one by 4 percentage points in the median, but by 19 to 28 in copper, TiN and AuAl₂, and in an earlier test by 38 in VN."}, "notes": ["The spectrum is that of independent particles, without local fields or spin–orbit coupling. The free electrons' damping isn't calculated, but taken as 0.1 eV. The transitions between bands are smeared by 0.1 eV, and their lifetimes, which would smooth peaks and dips, are left out.", "A reflectance is a flat surface's at normal incidence, and the colour is that of its mirror reflection in daylight. They and ε are means over polarisations. The film is free-standing and has that mean ε, and the sunlight is AM1.5G. The sphere is far smaller than the wavelength, and a value for a range is a mean over photon energy.", "The lowest plasmon is taken as the first energy at which ε₁ rises through zero with an ε₂ under 2, or under 5 if that zero is sharp. The strongest peak of energy loss can lie far higher. Over 8 eV ε₁ often grazes zero, so the plasmon can be many eV wide, and another zero could have counted. Its energy hasn't been tested against measurement."], "values": {"unscreened_plasma_energy_of_free_electrons_eV": 4.12, "polarisation_of_plasmon_and_onset": "none, as they are those of the mean ε", "lowest_plasmon_eV": 9.11, "interband_onset_eV": null, "reflectance_percent": {"450 nm": 70, "550 nm": 74, "633 nm": 71, "650 nm": 69}, "permittivity_at_633_nm": {"ε1": -2.8, "ε2": 62}, "interband_ε2": {"0.5 eV": 66, "0.75 eV": 65, "1 eV": 55, "1.25 eV": 45, "1.5 eV": 47, "2 eV": 61, "3 eV": 20, "5 eV": 6.1}, "plasmonic_quality_−ε1/ε2_at_633_nm": 0.04, "colour_CIELAB": {"L*": 88, "a*": -2, "b*": 2, "C*": 3}, "sunlight_absorbed_by_an_opaque_piece_percent": 32, "daylight_through_a_10_nm_film_percent": 7, "width_of_hyperbolic_range_eV": 0.0, "absorption_of_a_small_sphere_in_water_um2_per_um3": {"400 to 700 nm": 7.2, "700 to 1350 nm": 2.6}, "mean_interband_ε2_from_800_to_2500_nm": 54}, "structure": {"cell": {"a": 6.209, "c": 3.842}, "sites": [["Mo", "2a", 0, 0, 0], ["Pd", "8h", 0.2054, 0.3979, 0]], "relaxed_in": "r²SCAN", "starting_structure": "a calculated one from the Open Quantum Materials Database"}, "ground_state": {"method": "r²SCAN", "program": "dft", "energy_above_hull_meV_per_atom": 11, "magnetic_order": "none"}, "notes_on_the_results": {"notes": ["The free electrons' plasma energy is 4.12 eV (4.1 across c and 4.2 along c). The mean ε₁ first rises through zero at 0.57 eV, but with an ε₂ of 68 that is too damped to count as a plasmon. The lowest zero that is sharp, or has little loss, is the plasmon at 9.11 eV.", "Up to 8 eV, the mean ε₂ of the transitions between bands has a local peak of 61 at 1.9 eV. It is already over 1 at 0.3 eV, the lowest energy that is looked at, so no onset is given. A clear window, in which it stays under 1 just above the plasmon, is looked for only where the plasmon lies under 5 eV.", "At 633 nm, by axis, ε is 0.81 + 63i across c and −9.9 + 59i along c.", "The absorption of a small sphere of it in water has no strong, clear peak between 0.5 and 5 eV, but rises to 81 μm² per μm³ by 5 eV. The sphere's plasmon needs ε₁ near −3.5 and a small ε₂.", "From 1.88 eV to 1.96 eV, ε₁ is negative for one polarisation and positive for another, and that is the widest of several such stretches. But to count as hyperbolic it has to be larger in size than ε₂ in both, and no such range is 0.05 eV wide. Within that stretch it comes nearest at 1.91 eV, where ε is 5.0 + 61i across c and −4.4 + 61i along c."]}, "run_times": {"this_property": ["r²SCAN single point with independent-particle optics (5 atoms, 768 k-points, 49 empty bands): 7.4 min on 4 vCPUs (AMD EPYC)."]}}